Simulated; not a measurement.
{"formula": "MgMnPt2", "space_group": "Cmmm", "property": "electric field gradients and quadrupole couplings", "method": {"name": "r²SCAN", "program": "dft", "known_error": "These runs use the DFT code's usual PAW data, as the ground state did."}, "notes": ["The gradients are for atoms at rest. Vzz is the tensor's principal value of largest size. A coupling is the size of eQVzz/h, for the isotope's tabulated quadrupole moment Q (Stone, IAEA, INDC(NDS)-0833, 2021).", "Spin–orbit coupling is left out, which can move the gradients at and beside Pt. In our tests it moved some heavy elements' by next to nothing, and Bi's in Bi₂Se₃ by over half.", "We haven't compared a gradient at Pt with measurement, so the known error doesn't cover it.", "The gradients are those of the magnetic state, whose order, uneven filling of the orbitals or slight distortion can give a site a gradient or an asymmetry that the structure's symmetry forbids. Where it makes a site's atoms differ, the largest is given. An NQR line leaves out the hyperfine field of that order, which would split it.", "The remaining notes are on the crystal's structure and ground state.", "r²SCAN can give a metal moments that are too large, or that the real one lacks, and can choose the wrong order."], "caution": "Some of these results are doubtful; see the notes after them.", "structure": {"cell": {"a": 5.848, "b": 7.092, "c": 2.914}, "sites": [["Mg", "2a", 0, 0, 0], ["Mn", "2b", 0.5, 0, 0], ["Pt", "4f", 0.25, 0.25, 0.5]], "relaxed_in": "r²SCAN", "starting_structure": "a calculated one from the Alexandria database"}, "values": {"sites": {"Mg": {"Vzz_1e21_V_per_m2": -0.62, "asymmetry": 0.5, "isotope": "25Mg", "quadrupole_coupling_size_MHz": 2.99, "highest_NQR_line_MHz": 0.859}, "Mn": {"Vzz_1e21_V_per_m2": -2.24, "asymmetry": 0.11, "isotope": "55Mn", "quadrupole_coupling_size_MHz": 17.8, "highest_NQR_line_MHz": 5.34}, "Pt": {"Vzz_1e21_V_per_m2": 19.0, "asymmetry": 0.02, "Vzz_axis": "at 41° to its shortest bond (to Mg)"}}}, "ground_state": {"method": "r²SCAN", "program": "dft", "energy_above_hull_meV_per_atom": 20, "magnetic_order": "antiferromagnetic"}, "notes_on_the_results": {"notes": ["Among the atoms of Pt, Vzz lies along 2 different directions.", "By Löwdin's projections in the DFT code, Pt's d orbitals hold 9.27 electrons, and dxy + dx²−y² − (dxz + dyz)/2 − dz² is −0.08, with z along the axis of Vzz. These counts move charge from anions to cations, so they compare only between sites with like neighbours, and to about 0.03 electron. A positive imbalance makes Vzz more positive, but uneven p orbitals, which aren't counted, often outweigh it.", "The gradient at Pt is what is left of large parts that cancel.", "At Mg and Mn, a coarser mesh of k-points may change the gradient by up to a quarter, or by 0.04 × 10²¹ V/m² where it is small."]}, "run_times": {"this_property": ["r²SCAN single point with electric field gradients (8 atoms, 3,150 k-points, spin-polarised): 81 s on 16 vCPUs (Intel Xeon).", "r²SCAN single point with electric field gradients on a coarser k-mesh as a check (8 atoms, 1,568 k-points, spin-polarised): 33 s on 16 vCPUs (Intel Xeon).", "r²SCAN single point (8 atoms, 810 k-points, spin-polarised): 59 s on 16 vCPUs (Intel Xeon).", "Together these used 46 vCPU-minutes."]}}